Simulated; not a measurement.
{"formula": "La2PdCu3Ge4", "space_group": "P-4m2", "property": "plasma frequency and Fermi velocity", "method": {"name": "r²SCAN", "program": "The DFT code and BoltzTraP2 26.3.1", "known_error": "In our tests on 28 metals, its plasma frequencies missed the measured ones by 13% in the median and were mostly too high, most of all in the magnets Fe and FeSn, at 1.7 and 2.6 times the measured."}, "notes": ["BoltzTraP2 interpolated the bands from 1771 irreducible k-points. The sums over the Fermi surface are at 300 K, without spin–orbit coupling. The plasma frequency is Drude's, unscreened. All electrons are taken to have one mean free path λ, which isn't calculated. Correlations that make electrons heavier are left out."], "structure": {"cell": {"a": 4.298, "c": 10.006}, "sites": [["La", "2g", 0, 0.5, 0.2519], ["Pd", "1a", 0, 0, 0], ["Cu", "1b", 0.5, 0.5, 0], ["Cu", "2g", 0, 0.5, 0.6243], ["Ge", "1c", 0.5, 0.5, 0.5], ["Ge", "1d", 0, 0, 0.5], ["Ge", "2g", 0, 0.5, 0.8685]], "relaxed_in": "r²SCAN", "starting_structure": "a calculated one from the Alexandria database"}, "values": {"plasma_frequency_eV": 4.12, "rms_fermi_velocity_1e5_m_per_s": 5.49, "resistivity_times_mean_free_path_1e-16_ohm_m2": 17.2, "lowest_plasma_frequency_eV": 3.45, "highest_plasma_frequency_eV": 4.42, "resistivity_times_mean_free_path_along_best_axis_1e-16_ohm_m2": 14.9, "resistivity_times_mean_free_path_along_worst_axis_1e-16_ohm_m2": 24.5}, "ground_state": {"method": "r²SCAN", "program": "dft", "energy_above_hull_meV_per_atom": 36, "magnetic_order": "none"}, "notes_on_the_results": {"notes": ["The plasma frequency is 4.42 eV in the ab plane and 3.45 along c, with a root mean square of 4.12. On their own k-mesh, these sums have 0.40 states per eV and atom at the Fermi level.", "The resistivity times λ is 14.9 × 10⁻¹⁶ Ω m² in the ab plane and 24.5 along c, with a harmonic mean of 17.2."]}, "run_times": {"this_property": ["r²SCAN single point with band energies (10 atoms, 256 k-points, bands at 50 k-points): 32 s on 4 vCPUs (AMD EPYC).", "r²SCAN single point with band energies, 9 runs (10 atoms, 256 k-points): from 16 s (bands at 126 k-points) to 43 s (bands at 886 k-points) on 16 vCPUs (AMD EPYC), summing to 4.6 min.", "BoltzTraP2, band interpolation and Boltzmann transport, 5 runs (10 atoms): from 5 s (4 bands, 50 irreducible k-points) to 29 s (5 bands, 1,771 irreducible k-points) on 4 vCPUs (AMD EPYC), summing to 55 s.", "Together these used 80 vCPU-minutes."]}}